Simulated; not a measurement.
{"formula": "Sc2Se3", "space_group": "C2/m", "property": "Seebeck coefficient against doping and temperature", "of": {"carriers": "electrons"}, "method": {"name": "Boltzmann equation at a constant relaxation time, on HSE06's bands with spin–orbit coupling, as our own script fitted them to its levels and r²SCAN's", "program": "The DFT code and BoltzTraP2 26.3.1", "known_error": "In our tests on 16 doped crystals with gaps under 1 eV in r²SCAN, it missed 66 measured coefficients by 20 μV/K in the median, and nine in ten by under 70."}, "notes": ["Each mass is that of one parabolic band with as many electrons and the same conductivity or Seebeck coefficient.", "The values without an axis are for grains of all orientations side by side. In so low a symmetry the axes are the conductivity's principal ones, which are found anew at each doping and temperature.", "While one sign of carrier conducts, the coefficient depends on how the relaxation time changes with energy, and not on its length. The second set of values has scattering in proportion to the density of states, which in doped crystals missed measurements by more, nearly always falling short, and sometimes had the wrong sign.", "The highest power factor is sought among the dopings of 10¹⁷ to 10²¹ per cm³ that give the coefficient the carriers' own sign, and leave the Fermi level within 0.5 eV of the gap.", "Doping only moves the Fermi level in the static crystal's bands, which is crude at 10²¹ per cm³. Phonon drag and polarons are left out, and whether the crystal can be so doped or so heated isn't calculated."], "structure": {"cell": {"a": 6.67, "b": 11.542, "c": 6.666, "beta": 109.55}, "sites": [["Sc", "2a", 0, 0, 0], ["Sc", "2d", 0, 0.5, 0.5], ["Sc", "4g", 0, 0.3339, 0], ["Se", "4i", 0.2565, 0, 0.7514], ["Se", "8j", 0.2487, 0.3362, 0.7553]], "relaxed_in": "r²SCAN", "starting_structure": "a calculated one from the Alexandria database"}, "values": {"net_doping_per_cm3": [1e+18, 1e+19, 1e+20, 1e+21], "seebeck_coefficient_microvolt_per_K": {"300 K": [-488, -297, -132, -30], "600 K": [-593, -396, -208, -62], "900 K": [-645, -449, -256, -91]}, "seebeck_coefficient_with_scattering_by_density_of_states_microvolt_per_K": {"300 K": [-394, -208, -83, -13], "600 K": [-517, -322, -149, -31], "900 K": [-578, -384, -197, -50]}, "seebeck_coefficient_by_axis_microvolt_per_K": {"best conducting": {"300 K": [-476, -286, -127, -34], "600 K": [-588, -392, -207, -68], "900 K": [-646, -450, -258, -96]}, "second": {"300 K": [-476, -285, -125, -28], "600 K": [-581, -384, -198, -59], "900 K": [-634, -439, -246, -88]}, "third": {"300 K": [-540, -341, -148, -26], "600 K": [-616, -418, -223, -57], "900 K": [-658, -462, -265, -88]}}, "conductivity_over_relaxation_time_1e18_per_ohm_m_s": {"300 K": [0.068, 0.67, 6.5, 51], "600 K": [0.063, 0.63, 6.1, 49], "900 K": [0.058, 0.58, 5.7, 47]}, "conductivity_over_relaxation_time_by_axis_1e18_per_ohm_m_s": {"best conducting": {"300 K": [0.085, 0.83, 7.5, 60], "600 K": [0.073, 0.73, 7.0, 58], "900 K": [0.067, 0.67, 6.5, 56]}, "second": {"300 K": [0.079, 0.78, 7.0, 48], "600 K": [0.067, 0.66, 6.3, 45], "900 K": [0.059, 0.58, 5.6, 42]}, "third": {"300 K": [0.039, 0.41, 5.0, 46], "600 K": [0.048, 0.49, 5.1, 44], "900 K": [0.049, 0.49, 4.9, 42]}}, "undoped_seebeck_coefficient_microvolt_per_K": {"600 K": -98, "900 K": -83}, "undoped_seebeck_coefficient_with_scattering_by_density_of_states_microvolt_per_K": {"600 K": 255, "900 K": 182}, "undoped_seebeck_coefficient_by_axis_microvolt_per_K": {"best conducting": {"600 K": -200, "900 K": -148}, "second": {"600 K": -126, "900 K": -71}, "third": {"600 K": 60, "900 K": -21}}, "undoped_conductivity_over_relaxation_time_1e18_per_ohm_m_s": {"600 K": 3.4e-05, "900 K": 0.0036}, "undoped_conductivity_over_relaxation_time_by_axis_1e18_per_ohm_m_s": {"best conducting": {"600 K": 3.7e-05, "900 K": 0.0039}, "second": {"600 K": 3.5e-05, "900 K": 0.0037}, "third": {"600 K": 3e-05, "900 K": 0.0033}}, "undoped_carriers_of_each_sign_per_cm3": {"600 K": 290000000000000.0, "900 K": 3.3e+16}, "fermi_level_above_the_conduction_band_bottom_eV": {"300 K": [-0.07, -0.01, 0.08, 0.31], "600 K": [-0.21, -0.09, 0.05, 0.3], "900 K": [-0.38, -0.2, -0.01, 0.29]}, "conductivity_mass_in_electron_masses": {"300 K": [0.42, 0.42, 0.43, 0.55], "600 K": [0.45, 0.45, 0.46, 0.57], "900 K": [0.49, 0.49, 0.5, 0.6]}, "seebeck_mass_in_electron_masses": {"300 K": [0.96, 0.99, 1.1, 1.0], "600 K": [1.1, 1.1, 1.1, 1.0], "900 K": [1.1, 1.1, 1.1, 1.1]}, "highest_power_factor_over_relaxation_time_1e10_W_per_m_K2_s": {"300 K": 11, "600 K": 30, "900 K": 48}, "doping_at_that_power_factor_per_cm3": {"300 K": 1e+20, "600 K": 2e+20, "900 K": 4e+20}, "seebeck_coefficient_at_that_power_factor_microvolt_per_K": {"300 K": -122, "600 K": -144, "900 K": -156}, "gap_of_these_bands_eV": 1.24}, "ground_state": {"method": "r²SCAN", "program": "dft", "energy_above_hull_meV_per_atom": 0, "magnetic_order": "none"}, "notes_on_the_results": {"notes": ["The bands are r²SCAN's, corrected by a fit to HSE06's own levels at 40 k-points. Near the edges the fit misses a point that is left out of it by about 2 meV, on average.", "The bands have a gap of 1.24 eV, against a gap of 0.79 eV in r²SCAN with spin–orbit coupling.", "Within 0.3 eV of their bottom, the conduction bands have minima at the zone-boundary point k = (0, 1, 0) (one valley) and at the zone-boundary point k = (0.5, 0.5, −0.5) (2 valleys, 0.04 eV higher). Here k is in the reciprocal axes of the conventional cell. Valleys with a barrier of under 15 meV between them count as one. Where two bands cross, the interpolation can make the crossing look like a valley.", "The sums count the calculated bands' states within 1.2 eV of the band edges, with BoltzTraP2's limit on the Fermi function's argument (fd._FD_XMAX) set to 60. For the second set, our script finds the mean squared velocity at each energy in bins of 0.005 meV, on up to eight randomly shifted k-meshes.", "BoltzTraP2 interpolated the bands from 399 k-points that symmetry leaves distinct, and misses further points near the edges by about 1 meV. As a check, the sums were repeated with those further points in the interpolation, with other random shifts. That changes the given tables of Seebeck coefficients and conductivities by 2% or less, with a coefficient's size taken as at least 86 μV/K and at most 500.", "The undoped values hang on the gap, and the coefficient above all on the assumption that electrons and holes have the same relaxation time. At 600 and 900 K the two sets disagree even in its sign, so the bands alone don't settle it. At 600 and 900 K they hold only for a perfect crystal, since a real one's defects can outnumber so few carriers. At 300 K so few carriers cross the gap that they aren't given.", "The remaining notes are on the crystal's structure and ground state.", "At its size, the gap in r²SCAN is typically 20 to 40% too narrow, by our tests, and can be under half the real one."]}, "run_times": {"this_property": ["r²SCAN+SOC single point with band energies, 8 runs (10 atoms, 84 k-points): from 15 s (bands at 4 k-points) to 41 s (bands at 98 k-points) on 16 vCPUs (AMD EPYC), summing to 3.7 min.", "Gaussian-process model of a hybrid's correction to the bands, 3 runs: 1 to 2 s each on 4 vCPUs (AMD EPYC), summing to 5 s.", "HSE06+SOC single point with band energies, 3 runs (10 atoms, 3×3×3 k-mesh, light settings): from 1.8 min to 2.0 min (both of those: bands at 9 k-points) on 16 vCPUs (AMD EPYC), summing to 5.7 min.", "BoltzTraP2, band interpolation and Boltzmann transport, 2 runs (10 atoms, 6 bands): 14 s (439 irreducible k-points) and 15 s (399 irreducible k-points) on 4 vCPUs (AMD EPYC).", "BoltzTraP2, band interpolation and search for valleys (10 atoms, 6 bands, 399 irreducible k-points): 4 s on 4 vCPUs (AMD EPYC).", "Together these used 2.6 vCPU-hours."]}}